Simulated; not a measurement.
{"formula": "Er2UO6", "space_group": "Immm", "property": "refractive index and optical absorption", "method": {"name": "r²SCAN by independent particles, moved to HSE06's gap, without excitons, local fields, phonons or spin–orbit coupling", "program": "our DFT code", "known_error": "We have no test with 4f electrons held in the core, and in our tests on 54 other crystals with direct gaps over 1.2 eV, it missed the refractive index measured below the gap by 3% on average."}, "notes": ["The onsets share the error of HSE06's gap. In our three tests on gaps that end in an empty f level, HSE06 without spin–orbit coupling lay 0 to 1.1 eV above the measured optical gap.", "Coordinates of k are in the reciprocal axes of the conventional cell.", "The remaining notes are on the crystal's structure and ground state.", "Er is calculated as trivalent, with its 4f electrons held in the core, so their moment and levels are left out. Its PAW file is pslibrary's, regenerated with an added f projector that was set by agreement with VASP.", "Where empty 5f levels set the gap, that in r²SCAN can be far narrower than a hybrid functional's, and we haven't tested it against measurement.", "With spin–orbit coupling a gap in r²SCAN is usually too narrow, so it needn't be nearer the real one than the gap without.", "The ground state's values with spin–orbit coupling are our DFT code's without it, plus the changes that VASP finds in r²SCAN, since our DFT code can't add it with our PAW files that hold 4f electrons in the core."], "caution": "Some of these results are doubtful; see the notes after them.", "values": {"refractive_index_at_long_wavelengths": 2.28, "electronic_permittivity": 5.18, "refractive_index_at_589_nm": 2.37, "refractive_index_at_589_nm_by_polarisation": {"along a": 2.36, "along b": 2.35, "along c": 2.41}, "birefringence_at_long_wavelengths": 0.057, "birefringence_at_589_nm": 0.062, "abbe_number": 17, "onset_of_direct_absorption_at_1_per_μm_eV": 3.78, "onset_above_band_gap_eV": 0.75, "onset_of_direct_absorption_at_10_per_μm_eV": 4.03, "direct_absorption_at_589_nm_per_μm": 0, "efficiency_of_an_ideal_solar_cell_0.5_μm_thick_by_direct_absorption_percent": 0.9}, "structure": {"cell": {"a": 3.787, "b": 5.271, "c": 10.965}, "sites": [["Er", "4i", 0, 0, 0.3329], ["U", "2a", 0, 0, 0], ["O", "4h", 0, 0.2642, 0.5], ["O", "8l", 0, 0.2428, 0.1578]], "relaxed_in": "r²SCAN", "starting_structure": "a calculated one from the Alexandria database"}, "ground_state": {"method": "r²SCAN", "program": "our DFT code", "energy_above_hull_meV_per_atom": 0, "magnetic_order_without_4f_moments": "none"}, "notes_on_the_results": {"notes": ["Every transition is moved up by 1.20 eV, which makes the least direct gap 3.14 eV, as in HSE06. The band gap in HSE06 is 3.03 eV, and without phonons nothing is absorbed between the two.", "The transition across r²SCAN's least direct gap, at a point near k = (0.44, 0, 0.17), is forbidden or nearly so: its Kane energy 2|p|²/m is under 0.01 eV. No transition at that point up to 3.0 eV higher has a mean Kane energy of 1 eV.", "Direct absorption that is under 1 per μm, but can still matter in a thick piece, begins at the least direct gap of 3.14 eV.", "Some polarisation reaches 1 per μm at 3.76 eV, and at 3.84 eV all of them do, a spread of 0.08 eV. By axis, it is first reached at 3.76 eV along a, 3.79 eV along b and 3.84 eV along c.", "Up to 10 eV, the mean ε₂, smoothed by 0.1 eV, has a peak of 7.7 at 4.5 eV.", "Sunlight (AM1.5G) offers 1.7 mA/cm² above the band gap of 3.03 eV, of which a film 500 nm thick on a mirror, with no reflection at its front, absorbs 0.3 by direct transitions. With only the radiative loss of a perfect absorber with that gap, a film's efficiency would be 0.9%.", "With an empty 5f shell, the real absorption can begin far under HSE06's gap. UO₃'s begins about 1 eV under it (Wei et al., Chem. Sci. 16, 6744, 2025), and uranyl salts absorb from 2.5 eV (Skrodzki et al., Sci. Rep. 8, 11629, 2018), though our HSE06 gives UO₂F₂ a gap of 5.0 eV. If p, d or f levels of uranium form a band edge, spin–orbit coupling mixes them, which can brighten a weak or forbidden transition, though not one that parity forbids, and can shrink the spread between polarisations. The 4f electrons of Er are held in the core, so every transition from or to them is missing, and the real crystal can absorb light below these onsets. r²SCAN misplaces the f levels of uranium, so the transitions from or to them are unreliable.", "Spin–orbit coupling, which is left out, narrows the least direct gap by an estimated 0.11 eV, and may move the onsets by as much.", "The remaining notes are on the crystal's structure and ground state.", "The ground state's band edges weren't searched for again with spin–orbit coupling, so its gap with that may be too wide."]}, "run_times": {"this_property": ["Our DFT code, HSE06 single point with band energies (9 atoms, 135 k-points, bands at 9 k-points): 2.2 min on 16 vCPUs (Intel Xeon).", "Our DFT code, r²SCAN single point with independent-particle optics (9 atoms, 144 k-points, 84 bands, k·p interpolation between the k-points): 52 s on 4 vCPUs (Intel Xeon).", "Our DFT code, r²SCAN single point with independent-particle optics (9 atoms, 144 k-points, 1 k-point for the optics, 36 empty bands): 15 s on 4 vCPUs (Intel Xeon).", "Together these used 40 vCPU-minutes."]}}